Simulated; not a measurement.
{"material": "amorphous Y₀.₆Al₀.₄O₁.₅ on Si", "family": "amorphous insulators on silicon, germanium and other cubic channels", "design": {"channel": "Si", "host": "Y", "guest": "Al", "share": 0.4, "nitrogen": 0}, "what": "one cell of amorphous Y₀.₆Al₀.₄O₁.₅", "formula": "Al17Y25O63", "method": "Quenched from the melt with the learned potential PET-MAD, which also gave the vibrations, and relaxed with its cell in r²SCAN (our DFT code). The gap with vibrations is from one snapshot, so its difference from the gap at rest is noisy. A gap is at Γ. It passes over one filled level for every 20 anions, and up to as many empty ones that are spread over fewer than ten atoms. The optical permittivity is from r²SCAN in VASP.", "check_against_measurements": {"summary": "This method failed its check, against internal photoemission from one group on 12 channels and photoemission from seven groups on silicon. Between channels, a change in the insulator's conduction edge over the channel's valence edge was 0.68 eV off (root mean square), where 0.5 was allowed and predicting no change gives 0.70. A change of insulator was 0.69 eV off for electrons, against 0.64, and 0.87 for holes, against 0.92. Without silica, both were about twice as far off as predicting no change. Against internal photoemission, the conduction edges of insulators other than silica lay 0.5 eV too low on silicon, on average, and 0.5 eV too high on germanium. Barriers for holes were 0.7 eV too high on average, and Al₂O₃'s and HfO₂'s on silicon 0.9 to 2.3 eV too high. Nine of the alloy channels weren't compared, SiGe among them. The channel's gap, which the barrier for electrons subtracts, is unchecked, as are the density, the permittivity and the bonds.", "properties": {}}, "caveats": ["By our own rule, a cell is partly crystallised if its cations' strongest Bragg peak is over half a perfect crystal's. Glassy ones have 0.15 to 0.4 of it, and some lie between.", "The hybrid's gaps of these glasses can miss those of real films by about 2 eV either way. Silica's is 9.9 eV against a measured 8.9 (Afanas'ev and Stesmans, 2000)."], "quench_ps": 13.8, "partly_crystallised": false, "density_g_cm3": 4.171, "optical_permittivity_zz": 3.297, "gap_ev": {"r2scan": 4.327, "hse06": 5.322, "dielectric_dependent_pbe0": 6.551, "dielectric_dependent_pbe0_with_vibrations": 6.367}, "cations": {"Al": {"anions_around": 4.176, "median_bond_angstrom": 1.779}, "Y": {"anions_around": 6.28, "median_bond_angstrom": 2.286}}, "largest_force_left_ev_angstrom": 0.043, "structure_from_learned_potential": {"lattice_angstrom": [[11.378, 0.0, 0.0], [0.0, 11.378, 0.0], [0.0, 0.0, 11.378]], "sites_fractional": [["Y", 0.1587, 0.7063, 0.476], ["O", 0.0123, 0.4449, 0.7658], ["Y", 0.2363, 0.5808, 0.9537], ["Y", 0.9436, 0.8313, 0.6502], ["Al", 0.0399, 0.986, 0.4342], ["Y", 0.8455, 0.2993, 0.7852], ["O", 0.726, 0.6174, 0.7843], ["Y", 0.6366, 0.8943, 0.0826], ["Y", 0.3211, 0.1675, 0.4524], ["O", 0.0771, 0.5986, 0.2644], ["Y", 0.4432, 0.0792, 0.9219], ["O", 0.0936, 0.8802, 0.5323], ["O", 0.3239, 0.0011, 0.3051], ["O", 0.8685, 0.8213, 0.8291], ["O", 0.1991, 0.2647, 0.5952], ["O", 0.4321, 0.3793, 0.7311], ["O", 0.8396, 0.7414, 0.3243], ["Al", 0.4706, 0.4429, 0.0651], ["O", 0.892, 0.9886, 0.4892], ["O", 0.5175, 0.74, 0.8859], ["Y", 0.542, 0.3606, 0.3577], ["Y", 0.6999, 0.6233, 0.2484], ["O", 0.0731, 0.3643, 0.1762], ["Al", 0.7442, 0.0662, 0.8937], ["Al", 0.1983, 0.9974, 0.2052], ["O", 0.3111, 0.0815, 0.0996], ["Y", 0.4218, 0.8324, 0.4542], ["O", 0.2367, 0.2815, 0.3163], ["O", 0.6848, 0.7044, 0.0484], ["O", 0.2194, 0.8627, 0.116], ["O", 0.8707, 0.1944, 0.2221], ["O", 0.9345, 0.7626, 0.0501], ["Y", 0.3647, 0.5117, 0.5827], ["O", 0.6249, 0.9705, 0.8958], ["Al", 0.5155, 0.0147, 0.6214], ["O", 0.6382, 0.0145, 0.5265], ["Y", 0.9941, 0.7678, 0.2244], ["Y", 0.8342, 0.3626, 0.317], ["Al", 0.4203, 0.0791, 0.2079], ["O", 0.2383, 0.5308, 0.749], ["O", 0.5389, 0.0591, 0.109], ["O", 0.5094, 0.1312, 0.7244], ["Al", 0.204, 0.8896, 0.9575], ["Al", 0.9346, 0.8808, 0.9543], ["O", 0.8543, 0.5161, 0.1855], ["Al", 0.5224, 0.6678, 0.03], ["O", 0.2051, 0.7521, 0.8854], ["O", 0.706, 0.9498, 0.2477], ["Al", 0.0386, 0.4097, 0.9159], ["O", 0.4043, 0.4896, 0.3963], ["O", 0.7983, 0.1043, 0.7569], ["O", 0.3892, 0.0076, 0.5346], ["O", 0.0968, 0.1298, 0.4312], ["Y", 0.9461, 0.1373, 0.0629], ["Y", 0.7834, 0.1373, 0.5599], ["O", 0.1069, 0.1306, 0.1788], ["O", 0.2791, 0.6157, 0.134], ["O", 0.7664, 0.4334, 0.9332], ["Y", 0.2344, 0.2578, 0.0748], ["Y", 0.7374, 0.8754, 0.422], ["Y", 0.6799, 0.1389, 0.2456], ["O", 0.7682, 0.7802, 0.5974], ["O", 0.981, 0.2698, 0.9308], ["O", 0.3274, 0.94, 0.8765], ["Y", 0.8338, 0.6194, 0.948], ["Al", 0.0063, 0.5036, 0.1608], ["O", 0.4339, 0.549, 0.9535], ["O", 0.5498, 0.5495, 0.1442], ["O", 0.4691, 0.2852, 0.523], ["O", 0.0053, 0.3291, 0.4016], ["O", 0.7503, 0.1978, 0.9751], ["Y", 0.6776, 0.6151, 0.5508], ["O", 0.0747, 0.9295, 0.2926], ["Al", 0.0863, 0.2437, 0.2942], ["Al", 0.5269, 0.2746, 0.6658], ["O", 0.7138, 0.2412, 0.4102], ["Al", 0.0592, 0.2544, 0.5292], ["O", 0.2944, 0.7502, 0.3346], ["Al", 0.3204, 0.7557, 0.1814], ["O", 0.1877, 0.3943, 0.9405], ["O", 0.1707, 0.5196, 0.5261], ["O", 0.9353, 0.2468, 0.6184], ["Y", 0.2567, 0.3206, 0.7719], ["O", 0.5141, 0.8682, 0.6727], ["O", 0.8307, 0.9871, 0.0026], ["Y", 0.3687, 0.7802, 0.7667], ["O", 0.466, 0.7839, 0.1256], ["O", 0.0651, 0.9625, 0.9565], ["O", 0.4836, 0.1801, 0.3043], ["O", 0.5494, 0.3486, 0.9719], ["Y", 0.5828, 0.4859, 0.8149], ["O", 0.0162, 0.5347, 0.0051], ["O", 0.5958, 0.7365, 0.4144], ["Al", 0.1016, 0.5372, 0.6704], ["O", 0.6709, 0.3285, 0.1824], ["O", 0.3208, 0.7222, 0.5773], ["Al", 0.692, 0.3315, 0.0279], ["O", 0.0302, 0.6685, 0.6354], ["O", 0.361, 0.3799, 0.1465], ["O", 0.6682, 0.3342, 0.6985], ["Y", 0.6655, 0.8039, 0.7776], ["O", 0.5255, 0.5909, 0.6522], ["O", 0.3094, 0.2047, 0.9025], ["Y", 0.2535, 0.479, 0.2836], ["O", 0.6964, 0.4937, 0.3954]]}, "structure_after_r2scan": {"lattice_angstrom": [[11.344, 0.098, 0.089], [0.098, 11.585, -0.113], [0.089, -0.113, 11.177]], "sites_fractional": [["Y", 0.1587, 0.7, 0.4738], ["O", 0.0102, 0.4488, 0.7697], ["Y", 0.2342, 0.5789, 0.9555], ["Y", 0.9436, 0.8312, 0.6467], ["Al", 0.0362, 0.9879, 0.4271], ["Y", 0.8466, 0.2938, 0.7901], ["O", 0.7275, 0.6154, 0.7758], ["Y", 0.6371, 0.8915, 0.0824], ["Y", 0.3211, 0.1636, 0.4512], ["O", 0.0765, 0.6024, 0.2735], ["Y", 0.438, 0.0689, 0.9178], ["O", 0.0853, 0.8727, 0.5153], ["O", 0.3174, 0.0106, 0.3019], ["O", 0.866, 0.8201, 0.829], ["O", 0.1966, 0.2612, 0.5975], ["O", 0.4344, 0.3808, 0.734], ["O", 0.84, 0.7451, 0.3155], ["Al", 0.4708, 0.4524, 0.0651], ["O", 0.8887, 0.9909, 0.4856], ["O", 0.5209, 0.748, 0.8914], ["Y", 0.54, 0.3583, 0.3575], ["Y", 0.7006, 0.6215, 0.2523], ["O", 0.0805, 0.3711, 0.1817], ["Al", 0.7429, 0.067, 0.8973], ["Al", 0.1966, 0.0028, 0.1989], ["O", 0.312, 0.0801, 0.0924], ["Y", 0.4224, 0.8257, 0.4579], ["O", 0.2398, 0.2812, 0.3169], ["O", 0.6888, 0.7019, 0.0468], ["O", 0.2218, 0.8648, 0.1133], ["O", 0.871, 0.196, 0.2198], ["O", 0.9358, 0.7619, 0.0475], ["Y", 0.3657, 0.5085, 0.5853], ["O", 0.6273, 0.9703, 0.8922], ["Al", 0.5133, 0.0109, 0.6212], ["O", 0.6403, 0.0127, 0.5314], ["Y", 0.0004, 0.7716, 0.222], ["Y", 0.8311, 0.3593, 0.3231], ["Al", 0.4196, 0.0784, 0.2044], ["O", 0.2369, 0.527, 0.7494], ["O", 0.5393, 0.0559, 0.1032], ["O", 0.5061, 0.13, 0.7228], ["Al", 0.2017, 0.885, 0.9538], ["Al", 0.9313, 0.8803, 0.9557], ["O", 0.8549, 0.5094, 0.198], ["Al", 0.5255, 0.6708, 0.0314], ["O", 0.207, 0.747, 0.8856], ["O", 0.6978, 0.9535, 0.2503], ["Al", 0.038, 0.4097, 0.9207], ["O", 0.4043, 0.4908, 0.3954], ["O", 0.8037, 0.1026, 0.7609], ["O", 0.3904, 0.0037, 0.5309], ["O", 0.0968, 0.1274, 0.4313], ["Y", 0.9502, 0.1351, 0.0593], ["Y", 0.7785, 0.1376, 0.5627], ["O", 0.1099, 0.1384, 0.1737], ["O", 0.278, 0.6195, 0.1367], ["O", 0.7716, 0.4342, 0.9344], ["Y", 0.2414, 0.261, 0.0755], ["Y", 0.7374, 0.8762, 0.4206], ["Y", 0.6802, 0.14, 0.2389], ["O", 0.7703, 0.7811, 0.5957], ["O", 0.9853, 0.2708, 0.9328], ["O", 0.3207, 0.9357, 0.8674], ["Y", 0.8385, 0.6198, 0.9396], ["Al", 0.0062, 0.5055, 0.1704], ["O", 0.4363, 0.556, 0.9507], ["O", 0.551, 0.5556, 0.144], ["O", 0.4641, 0.2847, 0.5242], ["O", 0.005, 0.327, 0.4055], ["O", 0.7502, 0.1998, 0.9783], ["Y", 0.6778, 0.6176, 0.5553], ["O", 0.0666, 0.941, 0.278], ["Al", 0.0894, 0.2475, 0.2937], ["Al", 0.5253, 0.2711, 0.6668], ["O", 0.709, 0.2387, 0.4107], ["Al", 0.0576, 0.2497, 0.5313], ["O", 0.2908, 0.759, 0.3362], ["Al", 0.3197, 0.7581, 0.1816], ["O", 0.1885, 0.3943, 0.9427], ["O", 0.1719, 0.5164, 0.5231], ["O", 0.932, 0.2433, 0.6201], ["Y", 0.2588, 0.3199, 0.7719], ["O", 0.5123, 0.866, 0.6708], ["O", 0.8282, 0.9883, 0.007], ["Y", 0.3723, 0.7704, 0.7672], ["O", 0.4673, 0.785, 0.1313], ["O", 0.0623, 0.9586, 0.9558], ["O", 0.4831, 0.1797, 0.3], ["O", 0.554, 0.3587, 0.9718], ["Y", 0.5869, 0.4826, 0.8134], ["O", 0.0157, 0.5349, 0.012], ["O", 0.5991, 0.7357, 0.4147], ["Al", 0.1008, 0.5363, 0.671], ["O", 0.6695, 0.3326, 0.1866], ["O", 0.3201, 0.7168, 0.5783], ["Al", 0.6942, 0.3365, 0.0302], ["O", 0.0332, 0.6694, 0.6388], ["O", 0.3632, 0.3863, 0.1462], ["O", 0.6686, 0.324, 0.698], ["Y", 0.6661, 0.8055, 0.7774], ["O", 0.5217, 0.5926, 0.6571], ["O", 0.318, 0.2076, 0.9011], ["Y", 0.2504, 0.4765, 0.2882], ["O", 0.6931, 0.4928, 0.4023]]}, "run_times": ["r²SCAN and HSE06 on the channel's crystal in our DFT code (8 atoms): 26 s on 16 vCPUs (Intel Xeon).", "melt, quench and vibrations of the glass with PET-MAD, 6 runs (105 atoms): 1,989 to 2,184 s each on 4 vCPUs (AMD EPYC).", "r²SCAN relaxation of the glass in our DFT code, 6 runs (105 atoms): 94 to 702 s each on 16 vCPUs (AMD EPYC, Intel Xeon).", "levels of the glass in our DFT code, once with HSE06 and twice with dielectric-dependent PBE0, 6 runs (105 atoms): 182 to 399 s each on 16 vCPUs (AMD EPYC, Intel Xeon).", "melt and quench of the insulator on the channel with PET-MAD, 10 runs (224 atoms): 549 to 5,176 s each on 16 vCPUs (AMD EPYC, Intel Xeon).", "r²SCAN relaxation of the stack in our DFT code, 10 runs (224 atoms): 84 to 418 s each on 16 vCPUs (AMD EPYC, Intel Xeon)."]}